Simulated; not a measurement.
{"formula": "CsK2Ag2Cl7", "space_group": "I4/mmm", "property": "plasma frequency and Fermi velocity", "method": {"name": "r²SCAN+rVV10", "program": "The DFT code and BoltzTraP2 26.3.1", "known_error": "In our tests on 28 metals, its plasma frequencies missed the measured ones by 13% in the median and were mostly too high, most of all in the magnets Fe and FeSn, at 1.7 and 2.6 times the measured."}, "notes": ["BoltzTraP2 interpolated the bands from 180 irreducible k-points. The sums over the Fermi surface are at 300 K, without spin–orbit coupling. The plasma frequency is Drude's, unscreened. All electrons are taken to have one mean free path λ, which isn't calculated. Correlations that make electrons heavier are left out."], "caution": "The crystal's structure or ground state is in some doubt; see the notes after the results.", "values": {"plasma_frequency_eV": 2.46, "rms_fermi_velocity_1e5_m_per_s": 5.85, "resistivity_times_mean_free_path_1e-16_ohm_m2": 48.1, "lowest_plasma_frequency_eV": 0.26, "highest_plasma_frequency_eV": 3.01, "resistivity_times_mean_free_path_along_best_axis_1e-16_ohm_m2": 32.2, "resistivity_times_mean_free_path_along_worst_axis_1e-16_ohm_m2": null}, "structure": {"cell": {"a": 5.063, "c": 25.512}, "sites": [["Cs", "2a", 0, 0, 0], ["K", "4e", 0, 0, 0.1807], ["Ag", "4e", 0, 0, 0.4001], ["Cl", "2b", 0, 0, 0.5], ["Cl", "4e", 0, 0, 0.3006], ["Cl", "8g", 0, 0.5, 0.099]], "relaxed_in": "r²SCAN+rVV10", "starting_structure": "a calculated one from the Alexandria database"}, "ground_state": {"method": "r²SCAN+rVV10", "program": "dft", "energy_above_hull_meV_per_atom": 11, "magnetic_order": "none"}, "notes_on_the_results": {"notes": ["The plasma frequency is 3.01 eV in the ab plane and 0.26 along c, with a root mean square of 2.46. On their own k-mesh, these sums have 0.18 states per eV and atom at the Fermi level.", "The resistivity times λ is 32.2 × 10⁻¹⁶ Ω m² in the ab plane and 3600 along c, with a harmonic mean of 48.1. A product of over 999 isn't given as a value, since it is only rough, and the k-mesh's noise can make it far too low.", "The remaining notes are on the crystal's structure and ground state.", "By the formula's charges, there are holes on its Ag or its anions, which r²SCAN+rVV10 may spread too far. So the real crystal may have moments or a gap, as most other salts with such holes do in our calculations."]}, "run_times": {"this_property": ["r²SCAN+rVV10 single point with band energies, 5 runs (12 atoms, 128 k-points): from 7 s (bands at 30 k-points) to 46 s (bands at 320 k-points) on 16 vCPUs (Intel Xeon), summing to 2.4 min.", "BoltzTraP2, band interpolation and Boltzmann transport, 3 runs (12 atoms, 3 bands): from 3 s (30 irreducible k-points) to 3 s (180 irreducible k-points) on 4 vCPUs (AMD EPYC), summing to 9 s.", "Together these used 38 vCPU-minutes."]}}